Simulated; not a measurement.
{"formula": "Y4ScSe5", "space_group": "I4/mmm", "property": "electric field gradients and quadrupole couplings", "method": {"name": "r²SCAN", "program": "dft", "known_error": "In our tests on 74 crystals, 83 quadrupole couplings of various elements lay typically 10% from the measured ones, and within 25% four times in five, though small ones can be far off."}, "notes": ["The gradients are for atoms at rest. Vzz is the tensor's principal value of largest size. A coupling is the size of eQVzz/h, for the isotope's tabulated quadrupole moment Q (Stone, IAEA, INDC(NDS)-0833, 2021). A site's number counts its element's sites in the structure's order."], "caution": "Some of these results are doubtful; see the notes after them.", "values": {"sites": {"Y1": {"Vzz_1e21_V_per_m2": 1.4, "asymmetry": 0.0}, "Y2": {"Vzz_1e21_V_per_m2": 0.06, "asymmetry": 0.0}, "Sc": {"Vzz_1e21_V_per_m2": -1.36, "asymmetry": 0.0, "Vzz_axis": "along c (towards a neighbouring Se)", "isotope": "45Sc", "quadrupole_coupling_size_MHz": 7.23, "highest_NQR_line_MHz": 1.55}, "Se1": {"Vzz_1e21_V_per_m2": -4.51, "asymmetry": 0.0}, "Se2": {"Vzz_1e21_V_per_m2": 1.26, "asymmetry": 0.0}, "Se3": {"Vzz_1e21_V_per_m2": 1.3, "asymmetry": 0.0}}}, "structure": {"cell": {"a": 4.037, "c": 28.541}, "sites": [["Y", "4e", 0, 0, 0.1966], ["Y", "4e", 0, 0, 0.3998], ["Sc", "2a", 0, 0, 0], ["Se", "2b", 0, 0, 0.5], ["Se", "4e", 0, 0, 0.0959], ["Se", "4e", 0, 0, 0.2987]], "relaxed_in": "r²SCAN", "starting_structure": "a calculated one from the Alexandria database"}, "ground_state": {"method": "r²SCAN", "program": "dft", "energy_above_hull_meV_per_atom": 24, "magnetic_order": "none"}, "notes_on_the_results": {"notes": ["At Y1, Y2, Se1, Se2 and Se3, a coarser mesh of k-points may change the gradient by up to a quarter, or by 0.04 × 10²¹ V/m² where it is small."]}, "run_times": {"this_property": ["r²SCAN single point with electric field gradients, 2 runs (10 atoms): 11 s (1,600 k-points) and 12 s (1,024 k-points) on 16 vCPUs (AMD EPYC)."]}}